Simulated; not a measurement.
{"formula": "Y4CoRh", "space_group": "C2/c", "property": "magnetic ground state among collinear orders", "method": {"name": "r²SCAN", "program": "dft", "known_error": "On metals of V to Ni other than oxides and halides in our tests, it told rightly whether a magnet has a net moment or is an antiferromagnet in 82 of 96, made strong magnets' net moments 14% too large on average, and gave moments to 13 of 22 that have no magnetic order. Its competing phases and elements may have used any of our builds. Put on one zero, their energies agreed within 0.13 meV per atom in nine of ten, but about one magnetic run in fifty ended in another state."}, "notes": ["The moments are spins alone, and a site's is that within a sphere whose radius is about 0.4 of its atom's shortest bond.", "A label such as Y1 counts that element's sites, in the structure's order.", "Moments that are too large can reverse the polarisation's sign, as they do in iron.", "r²SCAN puts the magnetic metals Cr, Fe and Co too low in energy beside many of their compounds, so one that has been made can seem unstable, most of all where that element is among its competing phases.", "In our tests r²SCAN made most magnetic metals' net moments too large, a few by over half. A weak moment can be several times too large, and even a large one may not be real."], "caution": "Some of these results are doubtful; see the notes after them.", "values": {"magnetic_order": "ferrimagnetic", "kind_of_order_is_decided_in_this_method": false, "net_moment_μB_per_formula_unit": 0.18, "magnetisation_T": 0.014, "site_moments_μB": {"Y1": 0.13, "Y2": 0.12, "Co": -1.12, "Rh": 0.06}, "spin_polarisation_at_fermi_level_percent": -8, "list_of_orders": [{"order": "parallel spins on Co", "energy_meV_per_magnetic_atom": 0}, {"order": "spins opposed in none of the Co–Co pairs at 3.14 Å and 1/3 at 7.46 Å", "energy_meV_per_magnetic_atom": 4.7}, {"order": "spins opposed in none of the Co–Co pairs at 3.14 Å and 2/3 at 7.46 Å", "energy_meV_per_magnetic_atom": 11.4}, {"order": "spins opposed in all of the Co–Co pairs at 3.14 Å and 2/3 at 7.46 Å", "energy_meV_per_magnetic_atom": 82}]}, "structure": {"cell": {"a": 8.943, "b": 12.911, "c": 6.29, "beta": 124.55}, "sites": [["Y", "8f", 0.129, 0.1752, 0.099], ["Y", "8f", 0.1996, 0.4376, 0.2622], ["Co", "4e", 0, 1.0003, 0.25], ["Rh", "4e", 0, 0.6383, 0.25]], "relaxed_in": "r²SCAN", "starting_structure": "a calculated one from the Alexandria database"}, "ground_state": {"method": "r²SCAN", "program": "dft", "energy_above_hull_meV_per_atom": 63}, "notes_on_the_results": {"notes": ["By their coarse meshes of k-points, the list's energies can be several meV off.", "The polarisation is averaged over about 0.1 eV, and is negative since it favours the minority spin.", "The magnetic order is undecided, since the lowest states are too close to rank with confidence. The values are for one of them. The sites' moments are largely cancelled by an opposed spin that is spread over the other atoms and between them.", "This is the lowest state found from 11 collinear starts. The list's distances and energies, per Co, are from rougher runs with fewer k-points, on the structure relaxed from parallel spins. With the two compared states relaxed and with the full k-points, the best other state whose large spins aren't parallel lies 1.5 meV per Co higher. The list leaves out further states, from +24 up."]}}